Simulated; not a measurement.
{"formula": "Ti6PtGa5", "space_group": "Immm", "property": "magnetic moments under pressure", "method": {"name": "r²SCAN, from cells of slightly less and more volume with the shape and atoms relaxed, at 0 K", "program": "dft", "known_error": "In our tests of r²SCAN on three strongly magnetic metals, the net moment's fall with pressure was within 12% of the measured one in two of them, but three times too small in YFe₂, and in 29 crystals whose d ln m/d ln V was 1 or more, another meta-GGA found no magnetic order in half, and typically differed by a factor of two in the rest."}, "notes": ["The values leave out spin–orbit coupling.", "The remaining notes are on the crystal's structure and ground state.", "r²SCAN can give a metal moments that are too large, or that the real one lacks, and can choose the wrong order."], "caution": "The crystal's structure or ground state is in some doubt; see the notes after the results.", "structure": {"cell": {"a": 3.933, "b": 7.92, "c": 11.942}, "sites": [["Ti", "4g", 0, 0.2544, 0], ["Ti", "8l", 0, 0.2461, 0.3326], ["Pt", "2b", 0, 0.5, 0.5], ["Ga", "2c", 0.5, 0.5, 0], ["Ga", "4i", 0, 0, 0.1597], ["Ga", "4j", 0.5, 0, 0.3317]], "relaxed_in": "r²SCAN", "starting_structure": "a calculated one from the Alexandria database"}, "values": {"log_moment_slope_with_log_volume": 2.91, "hydrostatic_bulk_modulus_GPa": 133}, "ground_state": {"method": "r²SCAN", "program": "dft", "energy_above_hull_meV_per_atom": 6, "magnetic_order": "antiferromagnetic"}, "notes_on_the_results": {"notes": ["With 2% less and more volume (steps of 0.02 in ln V), and the shape and atoms relaxed, in the same magnetic order, the pressure changes by +2.78 and −2.55 GPa, which is a bulk modulus of 133 GPa. Each 1% of volume changes a by 0.34%, b by 0.29% and c by 0.36%.", "The integral of the spin density's size, which is 0.30 μB per atom, changes by −5.75% when squeezed and by +5.88% when stretched, so d ln m/d ln V is 2.91.", "The remaining notes are on the crystal's structure and ground state.", "In its magnetic order, a distortion strains the crystal by up to 0.5%, which is averaged out in the structure that is given."]}, "run_times": {"this_property": ["r²SCAN relaxation in a fixed cell, 7 runs (24 atoms, 240 k-points, spin-polarised): from 84 s (1 step) to 2.5 min (3 steps) on 16 vCPUs (AMD EPYC), summing to 14 min."]}}